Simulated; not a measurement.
{"series": "on TiN(111), with a full layer of O in the places of the next N, and H on one O in three: MMe₃ binds at O–H and loses Me as CH₄", "what_changes": "the central atom M", "about": "These values are gathered from the members' own records, and the series may have further members that aren't given here. A pair of members is compared in the methods that have both. The methods disagree on it if two put it in opposite orders, each by more than any stated margin, and it's otherwise too close to tell if one is within that margin. Signs are counted likewise. A percentage is null where the mean size is within the margin. Agreement between methods doesn't show that they're right.", "quantities": [{"quantity": "the barrier from the lowest earlier minimum on the surface to the saddle, in eV", "methods_and_checks": ["Plane-wave PAW DFT on slabs in the DFT code, with no zero-point terms. A learned potential proposed the structures, r²SCAN+rVV10 converged them, and any other method is a single point on those. This sort of step missed our check against measurements. Against 4 measured apparent activation energies, of silanes with silica's OH and of water with Al–CH₃, with zero-point terms added, r²SCAN+rVV10 was off by 0.27 eV on average (31% of their mean size), and too low in 2. On the same structures the error was 0.26 eV (30%) in HSE06-D3(BJ), 0.28 eV (33%) in rev-vdW-DF2, 0.48 eV (56%) in RPBE. Of 5 differences over 0.3 eV between those cases, r²SCAN+rVV10 had the right sign in 3, and was off by 0.45 eV (55%) on average. One reference was measured in supercritical CO₂, and one is our slope through two measured rates. No barrier of a metal precursor, or on a nitride, was checked. As a rough test of energies, one molecule's ligand exchanges in r²SCAN+rVV10 released this share of a whole cycle's measured heat, which includes the film's condensation: 72% for Al₂O₃. RPBE has no dispersion term, so can put a state that dispersion binds, as it does a large adsorbed molecule, far too high. The methods' agreement is therefore also counted without it."], "members": [{"member": "Al (monomer)", "r²SCAN+rVV10": 0.21, "rev-vdW-DF2": 0.18, "RPBE": 0.23}, {"member": "In", "r²SCAN+rVV10": 0.3, "rev-vdW-DF2": 0.27, "RPBE": 0.36}], "agreement": {"margin": 0.03, "all methods but RPBE": {"on_each_member's_sign": {"agree": 2, "disagree": 0}, "on_each_pair's_order": {"agree": 1, "disagree": 0}}, "all methods": {"on_each_member's_sign": {"agree": 2, "disagree": 0}, "on_each_pair's_order": {"agree": 1, "disagree": 0}}, "rev-vdW-DF2 against r²SCAN+rVV10": {"on_each_member's_sign": {"agree": 2, "disagree": 0}, "on_each_pair's_order": {"agree": 1, "disagree": 0}, "mean_difference": -0.03, "mean_absolute_difference_as_percent_of_the_mean_size": 11.8, "mean_absolute_difference_in_changes_between_members_as_percent_of_their_mean_size": 0.0}, "RPBE against r²SCAN+rVV10": {"on_each_member's_sign": {"agree": 2, "disagree": 0}, "on_each_pair's_order": {"agree": 1, "disagree": 0}, "mean_difference": 0.04, "mean_absolute_difference_as_percent_of_the_mean_size": 15.7, "mean_absolute_difference_in_changes_between_members_as_percent_of_their_mean_size": 44.4}}}, {"quantity": "the largest rise on the whole way from the reactants to the products, any desorption included, in eV", "methods_and_checks": ["Plane-wave PAW DFT on slabs in the DFT code, with no zero-point terms. A learned potential proposed the structures, r²SCAN+rVV10 converged them, and any other method is a single point on those. This sort of step missed our check against measurements. Against 4 measured apparent activation energies, of silanes with silica's OH and of water with Al–CH₃, with zero-point terms added, r²SCAN+rVV10 was off by 0.27 eV on average (31% of their mean size), and too low in 2. On the same structures the error was 0.26 eV (30%) in HSE06-D3(BJ), 0.28 eV (33%) in rev-vdW-DF2, 0.48 eV (56%) in RPBE. Of 5 differences over 0.3 eV between those cases, r²SCAN+rVV10 had the right sign in 3, and was off by 0.45 eV (55%) on average. One reference was measured in supercritical CO₂, and one is our slope through two measured rates. No barrier of a metal precursor, or on a nitride, was checked. As a rough test of energies, one molecule's ligand exchanges in r²SCAN+rVV10 released this share of a whole cycle's measured heat, which includes the film's condensation: 72% for Al₂O₃. RPBE has no dispersion term, so can put a state that dispersion binds, as it does a large adsorbed molecule, far too high. The methods' agreement is therefore also counted without it."], "members": [{"member": "Al (monomer)", "r²SCAN+rVV10": 0.21, "rev-vdW-DF2": 0.18, "RPBE": 0.23}, {"member": "In", "r²SCAN+rVV10": 0.3, "rev-vdW-DF2": 0.27, "RPBE": 0.36}], "agreement": {"margin": 0.03, "all methods but RPBE": {"on_each_member's_sign": {"agree": 2, "disagree": 0}, "on_each_pair's_order": {"agree": 1, "disagree": 0}}, "all methods": {"on_each_member's_sign": {"agree": 2, "disagree": 0}, "on_each_pair's_order": {"agree": 1, "disagree": 0}}, "rev-vdW-DF2 against r²SCAN+rVV10": {"on_each_member's_sign": {"agree": 2, "disagree": 0}, "on_each_pair's_order": {"agree": 1, "disagree": 0}, "mean_difference": -0.03, "mean_absolute_difference_as_percent_of_the_mean_size": 11.8, "mean_absolute_difference_in_changes_between_members_as_percent_of_their_mean_size": 0.0}, "RPBE against r²SCAN+rVV10": {"on_each_member's_sign": {"agree": 2, "disagree": 0}, "on_each_pair's_order": {"agree": 1, "disagree": 0}, "mean_difference": 0.04, "mean_absolute_difference_as_percent_of_the_mean_size": 15.7, "mean_absolute_difference_in_changes_between_members_as_percent_of_their_mean_size": 44.4}}}, {"quantity": "the saddle's energy from the gas, in eV", "methods_and_checks": ["Plane-wave PAW DFT on slabs in the DFT code, with no zero-point terms. A learned potential proposed the structures, r²SCAN+rVV10 converged them, and any other method is a single point on those. This sort of step missed our check against measurements. Against 4 measured apparent activation energies, of silanes with silica's OH and of water with Al–CH₃, with zero-point terms added, r²SCAN+rVV10 was off by 0.27 eV on average (31% of their mean size), and too low in 2. On the same structures the error was 0.26 eV (30%) in HSE06-D3(BJ), 0.28 eV (33%) in rev-vdW-DF2, 0.48 eV (56%) in RPBE. Of 5 differences over 0.3 eV between those cases, r²SCAN+rVV10 had the right sign in 3, and was off by 0.45 eV (55%) on average. One reference was measured in supercritical CO₂, and one is our slope through two measured rates. No barrier of a metal precursor, or on a nitride, was checked. As a rough test of energies, one molecule's ligand exchanges in r²SCAN+rVV10 released this share of a whole cycle's measured heat, which includes the film's condensation: 72% for Al₂O₃. RPBE has no dispersion term, so can put a state that dispersion binds, as it does a large adsorbed molecule, far too high. The methods' agreement is therefore also counted without it."], "members": [{"member": "Al (monomer)", "r²SCAN+rVV10": -1.49, "rev-vdW-DF2": -1.28, "RPBE": -0.14}, {"member": "In", "r²SCAN+rVV10": -0.97, "rev-vdW-DF2": -0.76, "RPBE": 0.37}], "agreement": {"margin": 0.03, "all methods but RPBE": {"on_each_member's_sign": {"agree": 2, "disagree": 0}, "on_each_pair's_order": {"agree": 1, "disagree": 0}}, "all methods": {"on_each_member's_sign": {"agree": 1, "disagree": 1}, "on_each_pair's_order": {"agree": 1, "disagree": 0}}, "rev-vdW-DF2 against r²SCAN+rVV10": {"on_each_member's_sign": {"agree": 2, "disagree": 0}, "on_each_pair's_order": {"agree": 1, "disagree": 0}, "mean_difference": 0.21, "mean_absolute_difference_as_percent_of_the_mean_size": 17.1, "mean_absolute_difference_in_changes_between_members_as_percent_of_their_mean_size": 0.0}, "RPBE against r²SCAN+rVV10": {"on_each_member's_sign": {"agree": 1, "disagree": 1}, "on_each_pair's_order": {"agree": 1, "disagree": 0}, "mean_difference": 1.34, "mean_absolute_difference_as_percent_of_the_mean_size": 109.3, "mean_absolute_difference_in_changes_between_members_as_percent_of_their_mean_size": 1.9}}}, {"quantity": "the adsorption energy, in eV", "methods_and_checks": ["Plane-wave PAW DFT on slabs in the DFT code, with no zero-point terms. A learned potential proposed the structures, r²SCAN+rVV10 converged them, and any other method is a single point on those. This sort of step missed our check against measurements. Against 4 measured apparent activation energies, of silanes with silica's OH and of water with Al–CH₃, with zero-point terms added, r²SCAN+rVV10 was off by 0.27 eV on average (31% of their mean size), and too low in 2. On the same structures the error was 0.26 eV (30%) in HSE06-D3(BJ), 0.28 eV (33%) in rev-vdW-DF2, 0.48 eV (56%) in RPBE. Of 5 differences over 0.3 eV between those cases, r²SCAN+rVV10 had the right sign in 3, and was off by 0.45 eV (55%) on average. One reference was measured in supercritical CO₂, and one is our slope through two measured rates. No barrier of a metal precursor, or on a nitride, was checked. As a rough test of energies, one molecule's ligand exchanges in r²SCAN+rVV10 released this share of a whole cycle's measured heat, which includes the film's condensation: 72% for Al₂O₃. RPBE has no dispersion term, so can put a state that dispersion binds, as it does a large adsorbed molecule, far too high. The methods' agreement is therefore also counted without it."], "members": [{"member": "Al (monomer)", "r²SCAN+rVV10": -1.7, "rev-vdW-DF2": -1.46, "RPBE": -0.37}, {"member": "In", "r²SCAN+rVV10": -1.28, "rev-vdW-DF2": -1.03, "RPBE": 0.01}], "agreement": {"margin": 0.03, "all methods but RPBE": {"on_each_member's_sign": {"agree": 2, "disagree": 0}, "on_each_pair's_order": {"agree": 1, "disagree": 0}}, "all methods": {"on_each_member's_sign": {"agree": 1, "disagree": 0, "too_close_to_tell": 1}, "on_each_pair's_order": {"agree": 1, "disagree": 0}}, "rev-vdW-DF2 against r²SCAN+rVV10": {"on_each_member's_sign": {"agree": 2, "disagree": 0}, "on_each_pair's_order": {"agree": 1, "disagree": 0}, "mean_difference": 0.245, "mean_absolute_difference_as_percent_of_the_mean_size": 16.4, "mean_absolute_difference_in_changes_between_members_as_percent_of_their_mean_size": 2.4}, "RPBE against r²SCAN+rVV10": {"on_each_member's_sign": {"agree": 1, "disagree": 0, "too_close_to_tell": 1}, "on_each_pair's_order": {"agree": 1, "disagree": 0}, "mean_difference": 1.31, "mean_absolute_difference_as_percent_of_the_mean_size": 87.9, "mean_absolute_difference_in_changes_between_members_as_percent_of_their_mean_size": 9.5}}}, {"quantity": "the reaction energy, in eV", "methods_and_checks": ["Plane-wave PAW DFT on slabs in the DFT code, with no zero-point terms. A learned potential proposed the structures, r²SCAN+rVV10 converged them, and any other method is a single point on those. This sort of step missed our check against measurements. Against 4 measured apparent activation energies, of silanes with silica's OH and of water with Al–CH₃, with zero-point terms added, r²SCAN+rVV10 was off by 0.27 eV on average (31% of their mean size), and too low in 2. On the same structures the error was 0.26 eV (30%) in HSE06-D3(BJ), 0.28 eV (33%) in rev-vdW-DF2, 0.48 eV (56%) in RPBE. Of 5 differences over 0.3 eV between those cases, r²SCAN+rVV10 had the right sign in 3, and was off by 0.45 eV (55%) on average. One reference was measured in supercritical CO₂, and one is our slope through two measured rates. No barrier of a metal precursor, or on a nitride, was checked. As a rough test of energies, one molecule's ligand exchanges in r²SCAN+rVV10 released this share of a whole cycle's measured heat, which includes the film's condensation: 72% for Al₂O₃. RPBE has no dispersion term, so can put a state that dispersion binds, as it does a large adsorbed molecule, far too high. The methods' agreement is therefore also counted without it."], "members": [{"member": "Al (monomer)", "r²SCAN+rVV10": -2.47, "rev-vdW-DF2": -2.3, "RPBE": -1.62}, {"member": "In", "r²SCAN+rVV10": -2.03, "rev-vdW-DF2": -1.84, "RPBE": -1.12}], "agreement": {"margin": 0.03, "all methods but RPBE": {"on_each_member's_sign": {"agree": 2, "disagree": 0}, "on_each_pair's_order": {"agree": 1, "disagree": 0}}, "all methods": {"on_each_member's_sign": {"agree": 2, "disagree": 0}, "on_each_pair's_order": {"agree": 1, "disagree": 0}}, "rev-vdW-DF2 against r²SCAN+rVV10": {"on_each_member's_sign": {"agree": 2, "disagree": 0}, "on_each_pair's_order": {"agree": 1, "disagree": 0}, "mean_difference": 0.18, "mean_absolute_difference_as_percent_of_the_mean_size": 8.0, "mean_absolute_difference_in_changes_between_members_as_percent_of_their_mean_size": 4.5}, "RPBE against r²SCAN+rVV10": {"on_each_member's_sign": {"agree": 2, "disagree": 0}, "on_each_pair's_order": {"agree": 1, "disagree": 0}, "mean_difference": 0.88, "mean_absolute_difference_as_percent_of_the_mean_size": 39.1, "mean_absolute_difference_in_changes_between_members_as_percent_of_their_mean_size": 13.6}}}]}